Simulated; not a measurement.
{"formula": "Sc8C3NSe3", "space_group": "R-3m", "property": "electric field gradients and quadrupole couplings", "method": {"name": "r²SCAN", "program": "dft", "known_error": "In our tests on 74 crystals, 83 quadrupole couplings of various elements lay typically 10% from the measured ones, and within 25% four times in five, though small ones can be far off."}, "notes": ["The gradients are for atoms at rest. Vzz is the tensor's principal value of largest size. A coupling is the size of eQVzz/h, for the isotope's tabulated quadrupole moment Q (Stone, IAEA, INDC(NDS)-0833, 2021). A site's number counts its element's sites in the structure's order."], "caution": "Some of these results are doubtful; see the notes after them.", "structure": {"cell": {"a": 6.886, "c": 18.237}, "sites": [["Sc", "6c", 0, 0, 0.2323], ["Sc", "18h", 0.1655, 0.8345, 0.1008], ["C", "9d", 0.5, 0, 0.5], ["N", "3b", 0, 0, 0.5], ["Se", "9e", 0.5, 0, 0]], "relaxed_in": "r²SCAN", "starting_structure": "a calculated one from the Alexandria database"}, "values": {"sites": {"Sc1": {"Vzz_1e21_V_per_m2": 0.62, "asymmetry": 0.0, "Vzz_axis": "along c", "isotope": "45Sc", "quadrupole_coupling_size_MHz": 3.32, "highest_NQR_line_MHz": 0.712}, "Sc2": {"Vzz_1e21_V_per_m2": 3.03, "asymmetry": 0.17, "Vzz_axis": "at 83° to its shortest bond (to C)", "isotope": "45Sc", "quadrupole_coupling_size_MHz": 16.1, "highest_NQR_line_MHz": 3.45}, "C": {"Vzz_1e21_V_per_m2": 0.31, "asymmetry": 0.48}, "N": {"Vzz_1e21_V_per_m2": -0.11, "asymmetry": 0.0, "isotope": "14N", "quadrupole_coupling_size_MHz": 0.055, "highest_NQR_line_MHz": 0.041}, "Se": {"Vzz_1e21_V_per_m2": -5.83, "asymmetry": 0.5}}}, "ground_state": {"method": "r²SCAN", "program": "dft", "energy_above_hull_meV_per_atom": 34, "magnetic_order": "none"}, "notes_on_the_results": {"notes": ["At C, N and Se, a coarser mesh of k-points may change the gradient by up to a quarter, or by 0.04 × 10²¹ V/m² where it is small."]}, "run_times": {"this_property": ["r²SCAN single point with electric field gradients (15 atoms, 800 k-points): 14 s on 16 vCPUs (AMD EPYC).", "r²SCAN single point with electric field gradients (15 atoms, 7×7×7 k-mesh): 24 s on 4 vCPUs (AMD EPYC).", "Together these used 5.3 vCPU-minutes."]}}